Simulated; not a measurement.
{"formula": "La2CuScS5", "space_group": "Cmc2_1", "property": "band gap", "method": {"name": "HSE06, without phonons or spin–orbit coupling, but for the values that name the coupling", "program": "dft", "known_error": "In our tests on 80 compounds of Cu or Ag, HSE06 missed the measured gap by 0.35 eV on average, and was usually too narrow."}, "notes": ["Coordinates of k are in the reciprocal axes of the conventional cell."], "caution": "The crystal's structure or ground state is in some doubt; see the notes after the results.", "structure": {"cell": {"a": 3.921, "b": 16.68, "c": 11.655}, "sites": [["La", "4a", 0, 0.1113, 0], ["La", "4a", 0, 0.126, 0.3768], ["Cu", "4a", 0, 0.4381, 0.2381], ["Sc", "4a", 0, 0.1936, 0.6765], ["S", "4a", 0, 0.0477, 0.6367], ["S", "4a", 0, 0.2897, 0.0259], ["S", "4a", 0, 0.3086, 0.3278], ["S", "4a", 0, 0.3511, 0.6846], ["S", "4a", 0, 0.4984, 0.9104]], "relaxed_in": "r²SCAN", "starting_structure": "a calculated one from the Alexandria database"}, "values": {"band_gap_eV": 0.9, "gap_type": "indirect", "valence_top_at": "Γ", "conduction_bottom_at": "zone-boundary point k = (0, 1, 0)", "least_direct_gap_eV": 1.04, "least_direct_gap_at": "zone-boundary point k = (0, 1, 0)", "band_gap_with_spin_orbit_eV": 0.9}, "ground_state": {"method": "r²SCAN", "program": "dft", "energy_above_hull_meV_per_atom": 16, "band_gap_eV": 0.43, "magnetic_order": "none"}, "notes_on_the_results": {"notes": ["Spin–orbit coupling doesn't change the gap in r²SCAN on this structure, and so is taken not to change HSE06's.", "The remaining notes are on the crystal's structure and ground state.", "The crystal lies 16 meV per atom above another structure of this formula, one built by analogy with a form of La₂BiCuS₅, in space group Pnma."]}, "run_times": {"this_property": ["HSE06 single point with band energies (18 atoms, 81 k-points, bands at 3 k-points): 42 s on 32 vCPUs (AMD EPYC).", "HSE06 single point (18 atoms, 81 k-points): 32 s on 32 vCPUs (AMD EPYC).", "r²SCAN+SOC single point with band energies (18 atoms, 81 k-points, with a search for the band edges over many further k-points): 1.9 min on 16 vCPUs (AMD EPYC).", "Together these used 71 vCPU-minutes.", "Of these, the runs added for a study of the band edges with spin–orbit coupling (methods run: r²SCAN+SOC) used 31 vCPU-minutes.", "A calculation may also rest on runs that weren't added for it."]}}